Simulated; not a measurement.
{"formula": "YIr", "space_group": "Pm-3m", "property": "relaxed structure and ground state", "method": {"name": "rVV10", "program": "VASP 6.6.1", "in_general": "The crystal is relaxed with density functional theory in VASP, a plane-wave PAW code, using rVV10, a nonlocal van der Waals functional, with spin. DFT starts from a learned potential's guess (PET-MAD or PET-OMat) where that lies near the starting structure, and from the starting structure too where the guess goes far. A few collinear magnetic orders are tried wherever a moment survives, and the relaxation keeps the starting symmetry unless such an order lowers it. All this is at 0 K, for perfectly ordered crystals, without zero-point energy, spin–orbit coupling or a Hubbard U. VASP gives the energies, forces and stresses, and our own optimiser moves the atoms and the cell, with the stress corrected for the finite cutoff."}, "values": {"volume_Å3_per_atom": 20.69, "density_g_per_cm3": 11.28, "formation_energy_eV_per_atom": -0.846, "band_gap_eV": 0.0, "magnetic_order": "none"}, "structure": {"cell": {"a": 3.459}, "sites": [["Y", "1a", 0, 0, 0], ["Ir", "1b", 0.5, 0.5, 0.5]], "relaxed_in": "rVV10", "starting_structure": "a measured one from the Crystallography Open Database", "before_relaxation": {"space_group": "Pm-3m", "cell": {"a": 3.4}, "sites": [["Y", "1a", 0, 0, 0], ["Ir", "1b", 0.5, 0.5, 0.5]]}}, "measured": ["Measured at an unlisted temperature: a = 3.400 Å (Zeitschrift für Metallkunde 80, 192, 1989; COD 1523282). The relaxed volume is 5.3% larger."], "notes_on_the_results": {"notes": ["Relaxed YIr: space group Pm-3m, 2 atoms in the primitive cell, 20.69 Å³ per atom, 11.28 g/cm³", "Neighbours: Y has 8 Ir at 3.00 Å and 6 Y at 3.46 Å. Ir has 8 Y at 3.00 Å and 6 Ir at 3.46 Å.", "Formation energy: −0.846 eV per atom, from hcp Y (space group P6_3/mmc) and fcc Ir (space group Fm-3m).", "Magnetism: no moments. No lower state came from starting with parallel spins. The first, coarse run had moments, which died in the relaxation.", "Band gap (rVV10): none, so it is a metal. The density of states at the Fermi level, averaged over about 0.1 eV, is 0.46 per eV per atom."]}, "run_times": {"this_calculation": ["VASP, rVV10 single point, 3 runs (2 atoms, light settings): from 13 s (11×11×11 k-mesh) to 33 s (108 k-points, spin-polarised) on 16 vCPUs (AMD EPYC), summing to 71 s.", "The learned potential PET-OMat, finite-difference Hessian to precondition DFT's relaxation, 3 runs (2 atoms): 6 to 8 s each on 4 vCPUs (AMD EPYC), summing to 22 s.", "VASP, rVV10 relaxation, 3 runs (2 atoms, 3 steps): from 68 s (2,916 k-points) to 83 s (1,024 k-points, spin-polarised) on 16 vCPUs (AMD EPYC), summing to 3.8 min.", "VASP, rVV10 single point with band energies (2 atoms, 11×11×11 k-mesh, bands at 118 k-points): 31 s on 16 vCPUs (Intel Xeon).", "Together these used 89 vCPU-minutes."]}}